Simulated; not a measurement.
{"formula": "CsPa(AsO4)2", "space_group": "P-3m1", "property": "effective masses", "method": {"name": "r²SCAN without spin–orbit coupling or phonons, as the bare bands' conductivity masses, averaged over each edge's carriers at 300 K", "program": "The DFT code and BoltzTraP2 26.3.1"}, "notes": ["A carrier's mass is the harmonic mean over directions.", "The distance to the next band is the least at one k-point, among the states within 0.1 eV of the edge.", "A density-of-states mass gives the effective density of states at 300 K, and can lie under the conductivity mass where a band isn't parabolic.", "Values are capped at 50 mₑ. A heavier mass is only rough, and the interpolation's noise can make it far too light.", "In reality an actinide's 5f bands are much changed by spin–orbit coupling and by correlation, which are left out, so the figures for any edge that is made of them are only a rough guide.", "The remaining notes are on the crystal's structure and ground state.", "Few compounds of Pa have been made, so a missing competing phase is likelier than usual.", "Where empty 5f levels set the gap, that in r²SCAN can be far narrower than a hybrid functional's, and we haven't tested it against measurement.", "With spin–orbit coupling a gap in r²SCAN is usually too narrow, so it needn't be nearer the real one than the gap without."], "caution": "Some of these results are doubtful; see the notes after them.", "structure": {"cell": {"a": 5.707, "c": 8.817}, "sites": [["Cs", "1a", 0, 0, 0], ["Pa", "1b", 0, 0, 0.5], ["As", "2d", "1/3", "2/3", 0.2763], ["O", "2d", "1/3", "2/3", 0.0919], ["O", "6i", 0.1751, 0.8249, 0.3546]], "relaxed_in": "r²SCAN", "starting_structure": "a calculated one from the Alexandria database"}, "values": {"electron_mass_mₑ": "over 50", "electron_masses_by_direction_mₑ": {"in the ab plane": "over 50", "along c": "over 50"}, "electron_density_of_states_mass_mₑ": 22, "effective_density_of_conduction_states_at_300_K_per_cm3": 2.6e+21, "conduction_bottom_at": "A", "distance_to_the_next_conduction_band_eV": 0.31, "hole_mass_mₑ": 3.8, "hole_masses_by_direction_mₑ": {"in the ab plane": 3.9, "along c": 3.7}, "hole_density_of_states_mass_mₑ": 6.1, "effective_density_of_valence_states_at_300_K_per_cm3": 3.7e+20, "valence_top_at": "Γ", "distance_to_the_next_valence_band_eV": 0.0}, "ground_state": {"method": "r²SCAN", "program": "dft", "energy_above_hull_meV_per_atom": 0, "magnetic_order": "none"}, "notes_on_the_results": {"notes": ["The conduction band comes within 0.02 eV of its bottom at Γ too.", "Electrons, whose edge lies at A: 77 mₑ in the ab plane and 610 along c, with a harmonic mean of 110. Their band comes within 0.02 eV of that edge at Γ, where the gap counts as direct. Their density-of-states mass, with all bands and valleys, is 22.0 mₑ. At the edge's own wavevector, the next band lies 0.52 eV higher. Among the states within 0.1 eV of the edge, that vertical distance falls to about 0.31 eV.", "Two bands meet at the valence top, to within 5 meV."], "on_the_method": {"known_error": "We have no test on bands as narrow as its electrons' and holes', whose masses depend strongly on the functional, and whose real carriers often hop as small polarons."}}, "run_times": {"this_property": ["r²SCAN single point with band energies, 2 runs (12 atoms, 48 k-points): 8 s (bands at 38 k-points) and 9 s (bands at 41 k-points) on 4 vCPUs (AMD EPYC).", "r²SCAN single point with band energies, 3 runs (12 atoms, 48 k-points): from 7 s (bands at 195 k-points) to 10 s (bands at 320 k-points) on 16 vCPUs (AMD EPYC), summing to 25 s.", "BoltzTraP2, band interpolation and Boltzmann transport (12 atoms, 8 bands, 242 irreducible k-points): 7 s on 4 vCPUs (AMD EPYC).", "Together these used 8.3 vCPU-minutes."]}}